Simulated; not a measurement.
{"formula": "NaCu3F6", "space_group": "Cmmm", "property": "optical response and colour of a metal", "method": {"name": "r²SCAN+U (U = 3 eV on Cu)", "program": "dft", "known_error": "In our tests on 21 metals, its reflectance near 633 nm missed the measured one by 4 percentage points in the median, but by 19 to 28 in copper, TiN and AuAl₂, and in an earlier test by 38 in VN."}, "notes": ["The spectrum is that of independent particles, without local fields or spin–orbit coupling. The free electrons' damping isn't calculated, but taken as 0.1 eV. The transitions between bands are smeared by 0.1 eV, and their lifetimes, which would smooth peaks and dips, are left out.", "A reflectance is a flat surface's at normal incidence, and the colour is that of its mirror reflection in daylight. They and ε are means over polarisations. The film is free-standing and has that mean ε, and the sunlight is AM1.5G. The sphere is far smaller than the wavelength, and a value for a range is a mean over photon energy.", "r²SCAN+U puts the filled d bands of Cu too high, so any transitions from them begin too low, in a true metal by some tenths of an eV. These are the figures of the magnetic order that is given, and can change much with that order. The plasma energy and colour can be far off if the moments are false.", "The lowest plasmon is taken as the first energy at which ε₁ rises through zero with an ε₂ under 2, or under 5 if that zero is sharp. The strongest peak of energy loss can lie far higher.", "The remaining notes are on the crystal's structure and ground state.", "r²SCAN+U can choose the wrong magnetic order, or give one to a crystal that really has none."], "caution": "The crystal's structure or ground state is in some doubt; see the notes after the results.", "values": {"unscreened_plasma_energy_of_free_electrons_eV": 1.15, "least_unscreened_plasma_energy_over_polarisations_eV": 0.9, "polarisation_of_plasmon_and_onset": "along a", "lowest_plasmon_eV": 1.03, "interband_onset_eV": null, "width_of_clear_window_above_plasmon_eV": 4.46, "reflectance_percent": {"450 nm": 5, "550 nm": 7, "633 nm": 6, "650 nm": 5}, "permittivity_at_633_nm": {"ε1": 2.6, "ε2": 0.18}, "interband_ε2": {"0.5 eV": 1.4, "0.75 eV": 0.38, "1 eV": 0.04, "1.25 eV": 0.0, "1.5 eV": 0.0, "2 eV": 0.22, "3 eV": 0.42, "5 eV": 0.53}, "colour_CIELAB": {"L*": 30, "a*": -3, "b*": 7, "C*": 8}, "sunlight_absorbed_by_an_opaque_piece_percent": 90, "daylight_through_a_10_nm_film_percent": 93, "width_of_hyperbolic_range_eV": 0.22, "absorption_of_a_small_sphere_in_water_um2_per_um3": {"400 to 700 nm": 3.3, "700 to 1350 nm": 0.51}, "mean_interband_ε2_from_800_to_2500_nm": 0.24}, "structure": {"cell": {"a": 7.068, "b": 10.448, "c": 3.335}, "sites": [["Na", "2a", 0, 0, 0], ["Cu", "2b", 0.5, 0, 0], ["Cu", "4f", 0.25, 0.25, 0.5], ["F", "4j", 0, 0.1674, 0.5], ["F", "8p", 0.1939, 0.3741, 0]], "relaxed_in": "r²SCAN+U (U = 3 eV on Cu)", "starting_structure": "a calculated one from the Alexandria database"}, "ground_state": {"method": "r²SCAN+U", "program": "dft", "energy_above_hull_meV_per_atom": 76, "magnetic_order": "ferromagnetic"}, "notes_on_the_results": {"notes": ["The free electrons' plasma energy is 1.15 eV (1.4 along a, 1.1 along b and 0.9 along c). The plasmon is given for light polarised along a, where the crystal conducts best. With the transitions between bands, the lowest plasmon lies at 1.03 eV, where that polarisation's ε₁ rises through zero and ε₂, with the free electrons' part, is 0.18. By axis, the lowest plasmons are: 1.03 eV along a, 0.88 eV along b and 0.54 eV along c.", "Up to 8 eV, the mean ε₂ of the transitions between bands has local peaks of 0.83 at 2.4 eV, 0.63 at 3.2 eV, 2.2 at 7.2 eV and 1.7 at 7.8 eV. For light polarised along a, the ε₂ of the transitions between bands is already over 1 at 0.3 eV, the lowest energy that is looked at, so no onset is given. But it falls under 1 higher up. Counting only energies below 5 eV, it stays there longest from 0.64 eV, and that stretch ends at 5.49 eV. It stays under 1 from the plasmon up to 5.49 eV, which is a clear window of 4.46 eV.", "Between 0.5 and 5 eV, a small sphere of it in water absorbs with its most prominent peak at 0.71 eV, where its cross-section for each volume is 29 μm² per μm³ and ε is −3.4 + 1.0i for the polarisation that absorbs most. The sphere's plasmon needs ε₁ near −3.5 and a small ε₂.", "From 0.77 eV to 0.99 eV the crystal is hyperbolic: ε₁ is negative for one polarisation and positive for another, and in both larger in size than ε₂. The loss matters least at 0.88 eV, where ε is −1.1 + 0.36i along a, 0.03 + 0.27i along b and 1.1 + 0.36i along c. Its lower end is set by the positive ε₁, and just beyond it ε is 0.70 + 0.74i along c. Its upper end is set by the negative ε₁, and just beyond it ε is −0.18 + 0.21i along a.", "The remaining notes are on the crystal's structure and ground state.", "The lowest calculated mixture of competing phases rests on the fitted energy of Cu, with which that metal's compounds are usually off by 0.1 eV for each of its atoms, and seldom by over 0.3. Alloys and other metal-rich compounds of Cu are left out in r²SCAN+U, and one of them might lower the mixture.", "The crystal comes out as a metal with its U, which suits insulators: a U favours moments, and an order of charges or orbitals that would open a gap can be missed."]}, "run_times": {"this_property": ["r²SCAN+U single point with independent-particle optics (10 atoms, 768 k-points, 95 bands, k·p interpolation between the k-points, spin-polarised): 61 s on 16 vCPUs (Intel Xeon)."]}}